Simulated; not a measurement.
{"formula": "Ni", "space_group": "P6_3/mmc", "property": "magnetic moments under pressure", "method": {"name": "r²SCAN, from cells of slightly less and more volume with the shape and atoms relaxed, at 0 K", "program": "dft", "known_error": "In our tests of r²SCAN on three strongly magnetic metals, the net moment's fall with pressure was within 12% of the measured one in two of them, but three times too small in YFe₂, and in 29 crystals whose d ln m/d ln V was 1 or more, another meta-GGA found no magnetic order in half, and typically differed by a factor of two in the rest."}, "notes": ["The remaining notes are on the crystal's structure and ground state.", "A real form can lie above another if it is made at high pressure or temperature. DFT can also misrank two forms, as r²SCAN puts rutile above anatase, and hcp Co above bcc.", "r²SCAN can give a metal moments that are too large, or that the real one lacks, and can choose the wrong order."], "structure": {"cell": {"a": 2.446, "c": 4.071}, "sites": [["Ni", "2c", "1/3", "2/3", 0.25]], "relaxed_in": "r²SCAN", "starting_structure": "a calculated one from the Materials Project"}, "values": {"log_moment_slope_with_log_volume": 0.65, "hydrostatic_bulk_modulus_GPa": 213}, "measured": ["Measured on Ni (fcc, Fm-3m): bulk modulus 186 GPa.", "Measured on Ni (phase not stated): bulk modulus 190 GPa (single crystal, 298 K, cubic, derived from single-crystal elastic constants).", "Measured on Ni (fcc, Fm-3m): bulk modulus 180 GPa."], "ground_state": {"method": "r²SCAN", "program": "dft", "energy_above_hull_meV_per_atom": 47, "magnetic_order": "ferromagnetic"}, "notes_on_the_results": {"notes": ["With 2% less and more volume (steps of 0.02 in ln V), and the shape and atoms relaxed, in the same magnetic order, the pressure changes by +4.47 and −4.06 GPa, which is a bulk modulus of 213 GPa. Each 1% of volume changes a by 0.31% and c by 0.38%.", "The integral of the spin density's size, which is 0.89 μB per atom, changes by −1.34% when squeezed and by +1.28% when stretched, so d ln m/d ln V is 0.65. The net moment changes by −0.007 and +0.007 μB per formula unit.", "The remaining notes are on the crystal's structure and ground state.", "The crystal lies 47 meV per atom above another structure of this formula, a measured one (COD 9013024) in space group Fm-3m."]}, "run_times": {"this_property": ["r²SCAN relaxation in a fixed cell, 7 runs (2 atoms, 11,664 k-points, spin-polarised, 1 step): 9 to 16 s each on 16 vCPUs (AMD EPYC), summing to 82 s."]}}